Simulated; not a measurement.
{"formula": "Ti5FeRu4", "space_group": "P4/mmm", "property": "altermagnetism and spin splitting", "method": {"name": "r²SCAN", "program": "dft", "known_error": "Its classing of a given order agreed with a second analysis for all 137 antiferromagnets in our tests, so it is as sure as the calculated order and structure."}, "notes": ["The remaining notes are on the crystal's structure and ground state.", "r²SCAN puts the magnetic metals Cr, Fe and Co too low in energy beside many of their compounds, so one that has been made can seem unstable, most of all where that element is among its competing phases.", "r²SCAN can give a metal moments that are too large, or that the real one lacks, and can choose the wrong order."], "caution": "The crystal's structure or ground state is in some doubt; see the notes after the results.", "values": {"is_altermagnet": false, "largest_spin_moment_within_a_sphere_μB": 1.36}, "structure": {"cell": {"a": 3.052, "c": 15.207}, "sites": [["Ti", "1a", 0, 0, 0], ["Ti", "2g", 0, 0, 0.2027], ["Ti", "2g", 0, 0, 0.4048], ["Fe", "1d", 0.5, 0.5, 0.5], ["Ru", "2h", 0.5, 0.5, 0.101], ["Ru", "2h", 0.5, 0.5, 0.3029]], "relaxed_in": "r²SCAN", "starting_structure": "a calculated one from the Alexandria database"}, "ground_state": {"method": "r²SCAN", "program": "dft", "energy_above_hull_meV_per_atom": 4, "magnetic_order": "antiferromagnetic", "kind_of_order_is_decided_in_this_method": false}, "notes_on_the_results": {"notes": ["In the calculated order, spins are parallel out to 13.65 Å, and opposed in all of the Fe–Fe pairs at 15.21 Å and in none at 15.26 Å. The real crystal's pattern can be another.", "It isn't an altermagnet, since a translation takes one spin's atoms to the other's, which makes the two spins' bands the same at every k-point. None of the orders that were searched is one.", "The remaining notes are on the crystal's structure and ground state.", "The magnetic order is undecided, since the lowest states are too close to rank with confidence."]}}